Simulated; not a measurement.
{"material": "amorphous Hf₄₇Zr₃₁Ti₂₂ oxide", "family": "amorphous high-κ oxides", "design": {"base": "Hf", "second": "Ti", "second_percent": 22, "third": "Zr", "third_percent": 31, "fourth": null, "fourth_percent": 0, "nitrogen": 0}, "nominal_atomic_percent": {"Hf": 15.67, "O": 66.67, "Ti": 7.33, "Zr": 10.33}, "method": "One cell of this glass, which learned potentials quenched from the melt and DFT then relaxed. One cell's values scatter about the glass's. Springs kept the hot anions from pairing. So fast a quench leaves more disorder than a real glass has, and the composition may really crystallise or unmix. VASP then calculated the cells in r²SCAN+rVV10 at one k-point, without spin. A cell counts as relaxed if no force is over 0.15 eV/Å. A learned potential proposes how the ions follow a strain or a field, and directions in which it slides are pinned. That can leave one cell's modulus a fifth too high. The moduli are Voigt's averages, an upper bound. Neighbours are counted within 1.32 times the cation's usual distance to its three nearest anions, and their means are over the cations. The mean bond length averages each kind of bond's median. The formation energy is from the elements' crystals and molecules, whose runs had their own cutoff and k-meshes, with no correction. The electrons' responses are plain r²SCAN's. The spectrum is of independent electrons on a finer mesh, with the empty bands raised by HSE06's shift. Tauc's line is fitted where α is 30,000 to 200,000 per cm, and no gap is given where it ends well below the cells' lowest transitions. The index is at 633 nm, from ε∞ in a finite field, with that spectrum's dispersion.", "check_against_measurements": {"summary": "Against measurements on dense films and bulk glasses of oxides and oxynitrides, this method's mean error, and its root-mean-square error in a change, were: density 1% low and 5% (45 cases); Young's modulus 18% low and 21% (29 cases); index 1% high and 3% (34 cases); dielectric constant κ 3% low and 37% (76 cases); Tauc gap 13% low and 23% (31 cases, and 1 with no value). Over amorphous materials of all sorts, they were 1% high and 2% for 50 bond lengths, and 1% high and 13% for 53 coordination numbers. No formation energy or thermal conductivity was compared.", "properties": {"density": {"bar": "met", "least_change_taken_as_resolved": "12%"}, "Young's modulus": {"bar": "missed, with an error in a change of 21% (23% among films), against a bar of 11% and 64% for predicting no change", "least_change_taken_as_resolved": "26%"}, "refractive index": {"bar": "missed, with an error in a change of 4.1% among films, against a bar of 3.5% and 19% for predicting no change", "least_change_taken_as_resolved": "7%"}, "dielectric constant κ": {"bar": "missed, with an error in a change of 37% (45% among films), against a bar of 15% and 90% for predicting no change", "least_change_taken_as_resolved": "57%"}, "Tauc gap": {"bar": "missed, with an error in a change of 23%, against a bar of 9% and 39% for predicting no change", "least_change_taken_as_resolved": "26%"}, "mean bond length": {"bar": "missed, with an error in a change of 2.7% among films, against a bar of 2% and 22% for predicting no change", "least_change_taken_as_resolved": "4%"}, "mean coordination number": {"bar": "missed, with an error in a change of 13% (15% among films), against a bar of 10% and 69% for predicting no change", "least_change_taken_as_resolved": "17%"}}}, "known_limit": "In the comparison with measurements, five of nine films with much La or Zr had a calculated κ of 1.6 to 1.8 times the measured one, though two of LaLuO₃ had a third too little. So a rise in κ that comes from adding either may not be real.", "atoms_in_the_cell": {"Hf": 16, "O": 68, "Ti": 7, "Zr": 11}, "density_g_per_cm3": 7.102, "youngs_modulus_gpa": 138.377, "mean_coordination": 6.441, "mean_bond_length_angstrom": 2.089, "formation_energy_ev_per_atom": -3.633, "static_dielectric_constant": 21.293, "refractive_index": 2.184, "tauc_gap_ev": 4.477, "bulk_modulus_gpa": 131.316, "shear_modulus_gpa": 52.243, "electronic_dielectric_constant": 4.599, "hse06_gap_between_levels_at_gamma_ev": 4.54, "failures": [], "structure_from_the_learned_potential": {"cubic_cell_side_angstrom": 10.74, "positions_angstrom": {"Hf": [[5.161, 8.979, 3.226], [4.89, 3.075, 4.752], [10.191, 4.408, 9.41], [9.111, 1.089, 9.056], [8.83, 8.503, 4.296], [7.203, 3.547, 0.642], [10.438, 2.881, 6.521], [3.234, 6.78, 4.771], [2.407, 4.624, 6.861], [10.68, 0.392, 3.952], [6.163, 10.414, 8.658], [8.216, 3.485, 4.244], [10.284, 2.917, 1.467], [4.959, 6.357, 0.515], [6.497, 6.117, 3.423], [10.393, 5.787, 4.416]], "O": [[3.584, 4.789, 4.445], [5.463, 1.358, 9.546], [1.348, 6.437, 5.796], [9.276, 6.995, 5.636], [0.489, 2.691, 10.149], [10.49, 9.504, 5.191], [5.139, 9.609, 10.369], [3.84, 4.691, 0.562], [1.275, 3.628, 5.367], [3.093, 8.541, 5.981], [9.18, 4.372, 0.454], [8.905, 3.074, 8.254], [0.012, 1.334, 7.801], [10.459, 4.02, 3.261], [3.744, 10.593, 2.373], [6.444, 4.097, 9.515], [6.795, 6.162, 7.265], [8.297, 2.724, 2.372], [4.55, 9.299, 7.898], [7.676, 10.515, 10.162], [4.956, 7.047, 2.401], [7.115, 8.067, 3.377], [9.216, 7.831, 9.732], [8.814, 9.34, 1.291], [10.61, 10.701, 10.012], [3.164, 4.025, 8.765], [3.193, 1.37, 7.922], [6.373, 4.417, 4.482], [0.679, 4.17, 7.782], [2.063, 7.969, 8.783], [8.438, 5.51, 3.558], [3.712, 6.128, 6.85], [6.14, 1.89, 1.216], [3.868, 3.306, 6.442], [3.087, 2.025, 10.679], [8.942, 5.615, 8.395], [8.596, 1.972, 0.076], [1.765, 10.202, 7.527], [3.188, 7.638, 0.643], [6.8, 7.226, 0.365], [7.897, 0.416, 7.61], [1.852, 0.139, 4.868], [0.815, 5.779, 9.931], [5.477, 9.872, 4.97], [5.504, 0.757, 6.99], [7.826, 8.991, 6.052], [10.388, 7.477, 3.281], [2.71, 10.279, 10.282], [0.585, 8.278, 0.464], [10.511, 7.943, 7.764], [5.247, 7.118, 4.969], [0.822, 9.751, 2.503], [4.656, 7.049, 9.305], [1.697, 6.009, 3.264], [9.627, 1.834, 4.97], [6.337, 3.376, 7.011], [6.301, 4.982, 1.661], [4.061, 1.19, 4.937], [1.244, 1.857, 3.064], [8.456, 10.528, 3.791], [9.993, 0.854, 1.899], [3.064, 8.333, 3.434], [6.773, 1.969, 4.618], [6.996, 8.484, 8.578], [6.167, 10.176, 1.936], [9.224, 4.324, 5.799], [3.669, 2.695, 3.084], [1.385, 3.956, 1.361]], "Ti": [[7.765, 8.534, 10.481], [2.881, 0.96, 3.533], [7.399, 4.455, 7.953], [10.49, 9.917, 0.957], [0.454, 7.485, 9.513], [2.536, 3.757, 10.597], [3.486, 8.595, 9.819]], "Zr": [[4.764, 2.73, 8.228], [1.986, 3.906, 3.329], [3.588, 10.593, 6.451], [1.671, 0.898, 9.154], [7.084, 0.202, 5.617], [5.146, 7.379, 7.29], [8.505, 7.494, 7.535], [4.598, 0.56, 0.6], [1.109, 8.657, 6.475], [1.566, 7.81, 2.228], [7.801, 0.587, 1.676]]}}, "structure_relaxed_by_dft": {"cubic_cell_side_angstrom": 10.729, "positions_angstrom": {"Hf": [[5.187, 8.95, 3.24], [4.898, 3.059, 4.894], [10.141, 4.433, 9.405], [9.119, 1.079, 9.06], [8.86, 8.461, 4.307], [7.168, 3.521, 0.511], [10.294, 2.906, 6.572], [3.271, 6.755, 4.761], [2.358, 4.646, 6.827], [10.702, 0.381, 3.977], [6.161, 10.437, 8.672], [8.188, 3.469, 4.184], [10.24, 2.929, 1.448], [4.945, 6.372, 0.473], [6.524, 6.098, 3.318], [10.469, 5.804, 4.369]], "O": [[3.503, 4.731, 4.593], [5.47, 1.398, 9.541], [1.388, 6.503, 5.787], [9.36, 6.927, 5.654], [0.459, 2.717, 10.146], [10.541, 9.454, 5.181], [5.131, 9.635, 10.379], [3.829, 4.697, 0.563], [1.032, 3.88, 5.319], [3.191, 8.487, 6.033], [9.127, 4.365, 0.443], [8.899, 3.032, 8.3], [0.028, 1.356, 7.777], [10.37, 4.024, 3.237], [3.759, 10.579, 2.379], [6.49, 4.015, 9.34], [6.786, 6.18, 7.175], [8.259, 2.692, 2.331], [4.538, 9.33, 7.945], [7.676, 10.514, 10.165], [4.954, 7.045, 2.369], [7.136, 8.061, 3.381], [9.219, 7.755, 9.752], [8.848, 9.349, 1.284], [10.607, 10.679, 9.995], [3.098, 4.022, 8.766], [3.267, 1.287, 8.005], [6.295, 4.336, 4.218], [0.611, 4.204, 7.756], [2.082, 7.939, 8.754], [8.448, 5.529, 3.66], [3.744, 6.081, 6.859], [6.131, 1.892, 1.21], [3.625, 3.149, 6.464], [3.073, 2.033, 10.687], [8.873, 5.59, 8.36], [8.599, 1.956, 0.078], [1.772, 10.188, 7.54], [3.2, 7.649, 0.622], [6.772, 7.299, 0.389], [7.914, 0.408, 7.602], [1.915, 0.137, 4.919], [0.786, 5.789, 9.942], [5.498, 9.785, 5.027], [5.538, 0.766, 6.984], [7.882, 8.95, 6.046], [10.418, 7.457, 3.244], [2.675, 10.256, 10.304], [0.613, 8.301, 0.47], [10.504, 7.986, 7.783], [5.271, 7.055, 4.897], [0.855, 9.751, 2.521], [4.68, 7.068, 9.272], [1.749, 6.0, 3.249], [9.674, 1.878, 4.933], [6.082, 3.484, 6.824], [6.347, 5.019, 1.512], [4.161, 1.143, 4.911], [1.27, 1.849, 3.154], [8.526, 10.493, 3.796], [10.028, 0.876, 1.909], [3.09, 8.335, 3.454], [6.812, 1.945, 4.659], [7.017, 8.502, 8.573], [6.182, 10.178, 1.976], [8.757, 4.133, 6.044], [3.676, 2.705, 3.141], [1.373, 3.938, 1.396]], "Ti": [[7.788, 8.541, 10.468], [2.931, 0.96, 3.556], [7.422, 4.451, 7.669], [10.514, 9.941, 0.971], [0.468, 7.503, 9.52], [2.509, 3.759, 10.606], [3.491, 8.634, 9.788]], "Zr": [[4.721, 2.774, 8.236], [1.971, 3.866, 3.363], [3.613, 10.588, 6.455], [1.672, 0.888, 9.128], [7.095, 0.175, 5.628], [5.11, 7.417, 7.248], [8.512, 7.481, 7.526], [4.596, 0.595, 0.618], [1.158, 8.62, 6.495], [1.615, 7.816, 2.219], [7.804, 0.597, 1.691]]}}, "run_times": ["melt and quench on the learned potential PET-MAD-S 1.6 (with VASP's single points, to correct its pressure), 6 runs (99 to 102 atoms): 7,498 to 9,341 s each on 4 vCPUs (AMD EPYC).", "r²SCAN+rVV10 relaxation in VASP, 6 runs (99 to 102 atoms): 521 to 7,362 s each on 16 vCPUs (AMD EPYC, Intel Xeon).", "r²SCAN response to a field in VASP, 4 runs (99 to 102 atoms): 1,019 to 2,091 s each on 16 vCPUs (AMD EPYC, Intel Xeon).", "r²SCAN+rVV10 force constants in VASP, 4 runs (99 to 102 atoms): 633 to 1,282 s each on 16 vCPUs (AMD EPYC, Intel Xeon).", "r²SCAN+rVV10 elastic constants in VASP, 6 runs (99 to 102 atoms): 1,131 to 3,731 s each on 16 vCPUs (AMD EPYC, Intel Xeon).", "HSE06 levels in VASP, 4 runs (99 to 102 atoms): 181 to 381 s each on 16 vCPUs (AMD EPYC, Intel Xeon).", "r²SCAN optical spectrum in VASP, 4 runs (99 to 102 atoms): 886 to 1,163 s each on 16 vCPUs (AMD EPYC, Intel Xeon)."]}